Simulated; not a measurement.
{"material": "CrB₂ on H-terminated diamond(001)", "family": "contacts to diamond", "design": {"semiconductor": "diamond", "face": "(001)", "contact": "CrB2", "termination": "H"}, "name": "CrB₂ on H-terminated diamond(001)", "semiconductor": "diamond", "semiconductor_face": "(001)", "contact": "CrB2", "contact_structure": "AlB₂ type", "contact_space_group": "P6/mmm", "spin": "collinear, started from parallel moments", "terminating_element": "H", "segregated_element": null, "method": "Periodic cells of alternating semiconductor and contact, each with two interfaces and its own orientation of the contact, which takes the strain. The learned potential PET-MAD chose each cell's endings and arrangement. Our DFT code then relaxed all but the semiconductor's middle in r²SCAN (PAW, 480 eV). A barrier joins r²SCAN's Fermi level to the bulk's HSE06 band edges through the electrostatic potential in that middle, with spin–orbit coupling in the valence edge. It and the interface energy are means of the cell's two interfaces. The interface energy is against the bulk semiconductor and the strained contact, whose strain energy is r²SCAN's, at the chemical potentials given, which are in the middle of any range that is left free, and against the pure element for any added atoms. What any stress in that crystal adds to their difference is taken out. The comparison with measurements doesn't test that strain energy. The interface energy with no reservoir has each cell at the potentials that favour it least, of those that the two crystals allow. A relaxation has settled once its forces are under 0.12 eV/Å and the next step promises under 0.03 eV, or once they are under 0.35 eV/Å and two steps have gained under 0.03 eV.", "check_against_measurements": {"summary": "This method failed its comparison with measurements on such contacts. Against published hole barriers of 38 contacts on bare or terminated diamond, it was 0.62 eV off (root mean square), and 0.31 eV too high on average. The difference between two contacts or terminations was 0.66 eV off, which ties with the 0.67 eV of predicting none. Compounds and interface energies are unchecked. That comparison came before terminated faces were made to keep their order, and a rerun of most of those cases was no better. The calculated gap is 5.30 eV, against a measured 5.47 (as quoted by Baumann and Nemanich, Journal of Applied Physics 83, 2072, 1998). So these values are this method's, and aren't known to be a real contact's.", "properties": {}}, "notes": ["with one cell, the barrier is that of the arrangement found, and another search could give a different one", "every interface is clean and at 0 K; the search lets the outer 3 to 4 Å of each crystal mix, which for a reactive metal can take up most or all of the contact, as that may be only 11 Å thick", "the search is short and can miss the lowest arrangement, and the barriers have no image lowering or band bending", "the k-mesh is shifted to leave out the zone's centre, so states at a band's very edge aren't sampled; a negative barrier means that the Fermi level lies in the band, and its size is rough", "VASP supplied the band edges' small steps from the k-mesh to the true extrema, and the spin–orbit shift", "each face has one terminating atom for each of its outer atoms, and the search favoured arrangements that keep that layer on it under the contact"], "caution": "Some of these results are doubtful; see the notes after them.", "electron_barrier_eV": 5.0, "hole_barrier_eV": 0.3, "hse06_band_gap_eV": 5.3, "interface_energy_J_per_m2": 3.13, "interface_energy_with_no_reservoir_J_per_m2": 3.84, "values_are": "means over the cells", "cells_without_a_result": 1, "barrier_standard_error_eV": 0.14, "barrier_standard_error_is": "from the 0.14 eV by which such a contact's cells usually scatter", "chemical_potentials_against_the_elements_eV": {"C": 0.0, "Cr": -0.64, "B": -0.32}, "cells": [{"contact_face": "(0001)", "contact_strains_percent": [-2.5, -3.5], "area_angstrom2": 50.7, "formula": "C144H16B70Cr28", "electron_barrier_eV": 5.0, "hole_barrier_eV": 0.3, "interface_energy_J_per_m2": 3.13, "rough_electron_barriers_at_the_semiconductors_upper_and_lower_faces_from_the_field_in_its_middle_eV": [5.11, 4.88], "k_mesh": [6, 4, 1], "largest_force_eV_per_angstrom": 0.322, "relaxation_settled": true, "thickest_mixed_layer_angstrom": 0.0, "contact_atoms": 98, "contact_atoms_over_3.6_angstrom_from_the_semiconductors": 98, "structure_from_the_learned_potential": {"lattice_angstrom": [[-5.035, 0.0, 0.0], [-2.518, -10.071, 0.0], [-1.206, 0.261, 35.113]], "species": ["B", "B", "B", "B", "B", "B", "B", "B", "B", "B", "B", "B", "B", "B", "Cr", "Cr", "Cr", "Cr", "Cr", "Cr", "Cr", "B", "B", "B", "B", "B", "B", "B", "B", "B", "B", "B", "B", "B", "B", "H", "H", "H", "H", "H", "H", "H", "H", "C", "C", "C", "C", "C", "C", "C", "C", "C", "C", "C", "C", "C", "C", "C", "C", "C", "C", "C", "C", "C", "C", "C", "C", "C", "C", "C", "C", "C", "C", "C", "C", "C", "C", "C", "C", "C", "C", "C", "C", "C", "C", "C", "C", "C", "C", "C", "C", "C", "C", "C", "C", "C", "C", "C", "C", "C", "C", "C", "C", "C", "C", "C", "C", "C", "C", "C", "C", "C", "C", "C", "C", "C", "C", "C", "C", "C", "C", "C", "C", "C", "C", "C", "C", "C", "C", "C", "C", "C", "C", "C", "C", "C", "C", "C", "C", "C", "C", "C", "C", "C", "C", "C", "C", "C", "C", "C", "C", "C", "C", "C", "C", "C", "C", "C", "C", "C", "C", "C", "C", "C", "C", "C", "C", "C", "C", "C", "C", "C", "C", "C", "C", "C", "C", "C", "C", "C", "C", "C", "C", "C", "C", "C", "C", "H", "H", "H", "H", "H", "H", "H", "H", "B", "B", "B", "B", "B", "B", "B", "B", "B", "B", "B", "B", "B", "B", "Cr", "Cr", "Cr", "Cr", "Cr", "Cr", "Cr", "B", "B", "B", "B", "B", "B", "B", "B", "B", "B", "B", "B", "B", "B", "Cr", "Cr", "Cr", "Cr", "Cr", "Cr", "Cr", "B", "B", "B", "B", "B", "B", "B", "B", "B", "B", "B", "B", "B", "B", "Cr", "Cr", "Cr", "Cr", "Cr", "Cr", "Cr"], "cartesian_positions_angstrom": [[-0.436, 0.041, -14.952], [-5.472, -2.836, -14.952], [-2.954, -7.152, -14.952], [-5.472, -5.713, -14.952], [-2.954, -1.397, -14.952], [-2.954, -4.275, -14.952], [-5.472, -8.591, -14.951], [-2.111, 0.041, -14.952], [-2.111, -2.836, -14.952], [-2.111, -5.713, -14.952], [-4.629, -7.152, -14.952], [-4.629, -4.275, -14.952], [-4.629, -1.397, -14.952], [-7.146, -8.591, -14.951], [-3.794, -2.834, -13.464], [-3.794, 0.044, -13.464], [-6.311, -7.15, -13.463], [-1.276, -4.273, -13.463], [-3.794, -5.712, -13.462], [-3.794, -8.589, -13.463], [-1.276, -1.395, -13.461], [-0.44, 0.043, -11.933], [-2.113, 0.044, -11.932], [-5.476, -2.836, -11.931], [-2.113, -2.835, -11.93], [-4.63, -4.272, -11.928], [-2.958, -1.396, -11.93], [-2.113, -5.712, -11.93], [-5.476, -5.712, -11.932], [-4.631, -7.15, -11.929], [-2.958, -7.151, -11.93], [-5.476, -8.59, -11.928], [-2.959, -4.273, -11.929], [-4.63, -1.396, -11.93], [-7.148, -8.589, -11.928], [-6.297, -7.576, -8.947], [-3.787, -10.049, -8.942], [-3.778, -2.532, -8.957], [-6.303, -5.025, -8.95], [-3.782, -5.013, -8.943], [-6.289, -10.062, -8.94], [-1.254, -2.54, -8.94], [-3.789, -7.566, -8.94], [-6.295, -8.005, -7.944], [-3.779, -9.617, -7.943], [-1.263, -4.593, -7.95], [-3.782, -4.58, -7.943], [-3.779, -2.962, -7.955], [-6.295, -9.623, -7.944], [-1.26, -2.971, -7.941], [-3.778, -8.002, -7.943], [-2.518, -9.974, -7.133], [-5.038, -9.971, -7.131], [-5.039, -4.942, -7.129], [-2.52, -7.647, -7.134], [-5.035, -2.613, -7.133], [-5.034, -7.65, -7.132], [-2.522, -4.94, -7.132], [-2.524, -2.61, -7.132], [-5.032, -1.258, -6.317], [-2.522, -6.296, -6.319], [-5.044, -6.296, -6.314], [-2.515, -1.257, -6.315], [-2.519, -8.81, -6.148], [-5.04, -8.81, -6.143], [-5.038, -3.776, -6.145], [-2.52, -3.776, -6.148], [-6.302, -6.294, -5.388], [-3.774, -1.259, -5.39], [-1.259, -1.256, -5.389], [-3.783, -6.293, -5.392], [-6.294, -8.811, -5.296], [-3.782, -8.809, -5.295], [-3.777, -3.778, -5.298], [-1.261, -3.779, -5.295], [-6.294, -5.045, -4.449], [-3.774, -0.008, -4.452], [-3.776, -7.541, -4.452], [-1.259, -0.007, -4.45], [-1.261, -2.508, -4.45], [-3.777, -5.043, -4.452], [-3.776, -2.513, -4.45], [-6.293, -7.545, -4.449], [-5.036, -10.071, -3.561], [-5.036, -7.553, -3.561], [-5.036, -5.036, -3.561], [-2.518, -10.071, -3.561], [-2.518, -7.553, -3.561], [-2.518, -5.036, -3.561], [-2.518, -2.518, -3.561], [-5.036, -2.518, -3.561], [-5.036, -8.812, -2.67], [-5.036, -6.294, -2.67], [-5.036, -3.777, -2.67], [-2.518, -8.812, -2.67], [-2.518, -6.294, -2.67], [-2.518, -3.777, -2.67], [-2.518, -1.259, -2.67], [-5.036, -1.259, -2.67], [-1.259, -1.259, -1.78], [-3.777, -8.812, -1.78], [-3.777, -6.294, -1.78], [-3.777, -1.259, -1.78], [-6.294, -8.812, -1.78], [-6.294, -6.294, -1.78], [-1.259, -3.777, -1.78], [-3.777, -3.777, -1.78], [-3.777, -10.071, -0.89], [-3.777, -7.553, -0.89], [-3.777, -5.036, -0.89], [-3.777, 0.0, -0.89], [-6.294, -7.553, -0.89], [-6.294, -5.036, -0.89], [-1.259, -2.518, -0.89], [-3.777, -2.518, -0.89], [-5.036, -2.518, 0.0], [-2.518, -10.071, 0.0], [-2.518, -7.553, 0.0], [-2.518, -2.518, 0.0], [-5.036, -10.071, 0.0], [-5.036, -7.553, 0.0], [-5.036, -5.036, 0.0], [-2.518, -5.036, 0.0], [-5.036, -1.259, 0.89], [-2.518, -8.812, 0.89], [-2.518, -6.294, 0.89], [-2.518, -1.259, 0.89], [-5.036, -8.812, 0.89], [-5.036, -6.294, 0.89], [-5.036, -3.777, 0.89], [-2.518, -3.777, 0.89], [-3.777, -3.777, 1.78], [-3.777, -1.259, 1.78], [-6.294, -8.812, 1.78], [-1.259, -3.777, 1.78], [-1.259, -1.259, 1.78], [-3.777, -8.812, 1.78], [-3.777, -6.294, 1.78], [-6.294, -6.294, 1.78], [-3.777, -2.518, 2.67], [-6.294, -10.071, 2.67], [-6.294, -7.553, 2.67], [-1.259, -2.518, 2.67], [-3.777, -10.071, 2.67], [-3.777, -7.553, 2.67], [-3.777, -5.036, 2.67], [-1.259, -5.036, 2.67], [-2.518, -5.036, 3.561], [-2.518, -2.518, 3.561], [-5.036, -10.071, 3.561], [-5.036, -5.036, 3.561], [-5.036, -2.518, 3.561], [-2.518, -10.071, 3.561], [-2.518, -7.553, 3.561], [-5.036, -7.553, 3.561], [-2.517, -3.779, 4.403], [-2.518, -8.811, 4.404], [-5.036, -8.81, 4.404], [-5.037, -3.777, 4.4], [-5.035, -6.297, 4.497], [-2.52, -6.293, 4.499], [-5.036, -1.26, 4.496], [-2.518, -1.258, 4.499], [-1.259, -3.775, 5.253], [-3.777, -8.808, 5.252], [-3.779, -3.766, 5.249], [-6.294, -8.814, 5.253], [-3.778, -6.289, 5.424], [-3.779, -1.256, 5.42], [-6.295, -6.295, 5.424], [-1.258, -1.257, 5.424], [-3.778, -4.935, 6.234], [-1.259, -2.611, 6.236], [-3.777, -9.974, 6.236], [-3.778, -7.642, 6.238], [-6.29, -9.976, 6.238], [-3.779, -2.607, 6.236], [-6.297, -7.649, 6.243], [-1.259, -4.934, 6.238], [-2.517, -2.968, 7.043], [-2.521, -4.584, 7.043], [-5.036, -9.624, 7.054], [-5.034, -4.576, 7.043], [-2.521, -7.998, 7.054], [-5.036, -2.958, 7.049], [-5.034, -8.005, 7.049], [-2.517, -9.617, 7.046], [-2.514, -2.54, 8.044], [-5.035, -10.054, 8.054], [-2.528, -5.015, 8.043], [-5.018, -5.016, 8.039], [-5.048, -2.535, 8.053], [-5.045, -7.573, 8.049], [-2.531, -7.558, 8.051], [-2.525, -10.039, 8.052], [-5.835, -4.016, 11.069], [-0.8, -1.139, 11.07], [-3.318, -8.333, 11.071], [-4.165, -4.017, 11.07], [-6.682, -8.334, 11.071], [-4.164, -1.14, 11.071], [-4.164, -6.894, 11.073], [-3.318, -5.455, 11.073], [-5.836, -6.894, 11.073], [-5.836, -9.77, 11.074], [-4.164, -9.771, 11.073], [-1.646, -5.456, 11.073], [-3.319, -2.578, 11.076], [-1.646, -2.579, 11.077], [-2.479, -1.138, 12.609], [-2.479, -6.892, 12.612], [-2.479, -4.015, 12.611], [-4.996, -8.332, 12.612], [-4.997, -5.455, 12.614], [-2.479, -9.77, 12.614], [-4.997, -2.577, 12.614], [-5.835, -4.016, 14.098], [-0.8, -1.139, 14.098], [-3.317, -8.332, 14.098], [-5.835, -6.894, 14.098], [-3.317, -5.455, 14.098], [-5.835, -9.771, 14.098], [-3.317, -2.577, 14.098], [-4.16, -4.016, 14.098], [-6.678, -8.332, 14.098], [-4.16, -1.139, 14.098], [-4.161, -6.894, 14.098], [-1.643, -5.455, 14.098], [-4.161, -9.771, 14.098], [-1.643, -2.578, 14.099], [-4.999, -5.455, 15.573], [-2.481, -4.017, 15.575], [-4.999, -2.578, 15.574], [-4.999, -8.333, 15.574], [-2.481, -6.894, 15.575], [-2.481, -1.139, 15.575], [-2.481, -9.772, 15.573], [-4.16, -4.015, 17.129], [-1.643, -2.576, 17.129], [-4.16, -1.138, 17.129], [-4.16, -6.892, 17.129], [-1.643, -5.454, 17.129], [-4.16, -9.77, 17.129], [-6.678, -8.331, 17.129], [-5.834, -4.015, 17.129], [-3.316, -2.576, 17.13], [-0.798, -1.138, 17.129], [-5.834, -6.892, 17.129], [-3.316, -5.454, 17.13], [-5.834, -9.77, 17.129], [-3.316, -8.331, 17.129], [-4.996, -5.452, 18.676], [-2.478, -4.013, 18.677], [-4.996, -2.575, 18.676], [-4.996, -8.33, 18.676], [-2.478, -6.891, 18.678], [-2.478, -1.136, 18.677], [-2.478, -9.768, 18.676]]}, "structure_relaxed_in_r2scan": {"lattice_angstrom": [[-5.035, 0.0, 0.0], [-2.518, -10.071, 0.0], [-1.21, 0.258, 35.004]], "species": ["B", "B", "B", "B", "B", "B", "B", "B", "B", "B", "B", "B", "B", "B", "Cr", "Cr", "Cr", "Cr", "Cr", "Cr", "Cr", "B", "B", "B", "B", "B", "B", "B", "B", "B", "B", "B", "B", "B", "B", "H", "H", "H", "H", "H", "H", "H", "H", "C", "C", "C", "C", "C", "C", "C", "C", "C", "C", "C", "C", "C", "C", "C", "C", "C", "C", "C", "C", "C", "C", "C", "C", "C", "C", "C", "C", "C", "C", "C", "C", "C", "C", "C", "C", "C", "C", "C", "C", "C", "C", "C", "C", "C", "C", "C", "C", "C", "C", "C", "C", "C", "C", "C", "C", "C", "C", "C", "C", "C", "C", "C", "C", "C", "C", "C", "C", "C", "C", "C", "C", "C", "C", "C", "C", "C", "C", "C", "C", "C", "C", "C", "C", "C", "C", "C", "C", "C", "C", "C", "C", "C", "C", "C", "C", "C", "C", "C", "C", "C", "C", "C", "C", "C", "C", "C", "C", "C", "C", "C", "C", "C", "C", "C", "C", "C", "C", "C", "C", "C", "C", "C", "C", "C", "C", "C", "C", "C", "C", "C", "C", "C", "C", "C", "C", "C", "C", "C", "C", "C", "C", "C", "C", "H", "H", "H", "H", "H", "H", "H", "H", "B", "B", "B", "B", "B", "B", "B", "B", "B", "B", "B", "B", "B", "B", "Cr", "Cr", "Cr", "Cr", "Cr", "Cr", "Cr", "B", "B", "B", "B", "B", "B", "B", "B", "B", "B", "B", "B", "B", "B", "Cr", "Cr", "Cr", "Cr", "Cr", "Cr", "Cr", "B", "B", "B", "B", "B", "B", "B", "B", "B", "B", "B", "B", "B", "B", "Cr", "Cr", "Cr", "Cr", "Cr", "Cr", "Cr"], "cartesian_positions_angstrom": [[-0.435, 0.042, -14.825], [-5.47, -2.835, -14.825], [-2.952, -7.151, -14.825], [-5.47, -5.712, -14.825], [-2.952, -1.396, -14.825], [-2.952, -4.274, -14.825], [-5.47, -8.59, -14.825], [-2.11, 0.043, -14.825], [-2.11, -2.835, -14.825], [-2.11, -5.712, -14.825], [-4.628, -7.151, -14.825], [-4.628, -4.273, -14.825], [-4.628, -1.396, -14.825], [-7.146, -8.59, -14.825], [-3.79, -2.835, -13.306], [-3.79, 0.043, -13.306], [-6.308, -7.151, -13.305], [-1.272, -4.274, -13.305], [-3.79, -5.712, -13.305], [-3.79, -8.59, -13.305], [-1.272, -1.396, -13.305], [-0.436, 0.043, -11.783], [-2.11, 0.043, -11.783], [-5.471, -2.835, -11.783], [-2.109, -2.835, -11.783], [-4.627, -4.273, -11.782], [-2.954, -1.396, -11.779], [-2.109, -5.712, -11.78], [-5.471, -5.712, -11.78], [-4.627, -7.15, -11.781], [-2.953, -7.151, -11.781], [-5.471, -8.59, -11.782], [-2.953, -4.273, -11.782], [-4.627, -1.396, -11.779], [-7.145, -8.59, -11.782], [-6.289, -7.576, -8.945], [-3.776, -10.044, -8.951], [-3.782, -2.553, -8.945], [-6.288, -5.01, -8.956], [-3.774, -5.013, -8.958], [-6.299, -10.04, -8.953], [-1.268, -2.549, -8.944], [-3.768, -7.583, -8.951], [-6.293, -7.998, -7.938], [-3.78, -9.623, -7.944], [-1.256, -4.59, -7.948], [-3.774, -4.593, -7.95], [-3.781, -2.971, -7.936], [-6.297, -9.621, -7.944], [-1.263, -2.968, -7.936], [-3.773, -8.0, -7.941], [-2.522, -9.981, -7.134], [-5.038, -9.982, -7.134], [-5.033, -4.942, -7.134], [-2.516, -7.642, -7.126], [-5.039, -2.608, -7.125], [-5.033, -7.641, -7.13], [-2.516, -4.942, -7.133], [-2.52, -2.607, -7.128], [-5.04, -1.256, -6.323], [-2.51, -6.29, -6.324], [-5.028, -6.291, -6.325], [-2.523, -1.256, -6.324], [-2.519, -8.815, -6.139], [-5.036, -8.813, -6.142], [-5.036, -3.778, -6.136], [-2.517, -3.776, -6.138], [-6.287, -6.294, -5.394], [-3.781, -1.259, -5.394], [-1.263, -1.261, -5.394], [-3.768, -6.294, -5.394], [-6.296, -8.812, -5.291], [-3.776, -8.813, -5.292], [-3.776, -3.775, -5.289], [-1.26, -3.775, -5.289], [-6.294, -5.044, -4.45], [-3.777, -0.009, -4.45], [-3.777, -7.546, -4.45], [-1.259, -0.009, -4.451], [-1.258, -2.509, -4.449], [-3.776, -5.044, -4.45], [-3.777, -2.507, -4.449], [-6.295, -7.544, -4.45], [-5.036, -10.071, -3.561], [-5.036, -7.553, -3.561], [-5.036, -5.036, -3.561], [-2.518, -10.071, -3.561], [-2.518, -7.553, -3.561], [-2.518, -5.036, -3.561], [-2.518, -2.518, -3.561], [-5.036, -2.518, -3.561], [-5.036, -8.812, -2.67], [-5.036, -6.294, -2.67], [-5.036, -3.777, -2.67], [-2.518, -8.812, -2.67], [-2.518, -6.294, -2.67], [-2.518, -3.777, -2.67], [-2.518, -1.259, -2.67], [-5.036, -1.259, -2.67], [-1.259, -1.259, -1.78], [-3.777, -8.812, -1.78], [-3.777, -6.294, -1.78], [-3.777, -1.259, -1.78], [-6.294, -8.812, -1.78], [-6.294, -6.294, -1.78], [-1.259, -3.777, -1.78], [-3.777, -3.777, -1.78], [-3.777, -10.071, -0.89], [-3.777, -7.553, -0.89], [-3.777, -5.036, -0.89], [-3.777, 0.0, -0.89], [-6.294, -7.553, -0.89], [-6.294, -5.036, -0.89], [-1.259, -2.518, -0.89], [-3.777, -2.518, -0.89], [-5.036, -2.518, 0.0], [-2.518, -10.071, 0.0], [-2.518, -7.553, 0.0], [-2.518, -2.518, 0.0], [-5.036, -10.071, 0.0], [-5.036, -7.553, 0.0], [-5.036, -5.036, 0.0], [-2.518, -5.036, 0.0], [-5.036, -1.259, 0.89], [-2.518, -8.812, 0.89], [-2.518, -6.294, 0.89], [-2.518, -1.259, 0.89], [-5.036, -8.812, 0.89], [-5.036, -6.294, 0.89], [-5.036, -3.777, 0.89], [-2.518, -3.777, 0.89], [-3.777, -3.777, 1.78], [-3.777, -1.259, 1.78], [-6.294, -8.812, 1.78], [-1.259, -3.777, 1.78], [-1.259, -1.259, 1.78], [-3.777, -8.812, 1.78], [-3.777, -6.294, 1.78], [-6.294, -6.294, 1.78], [-3.777, -2.518, 2.67], [-6.294, -10.071, 2.67], [-6.294, -7.553, 2.67], [-1.259, -2.518, 2.67], [-3.777, -10.071, 2.67], [-3.777, -7.553, 2.67], [-3.777, -5.036, 2.67], [-1.259, -5.036, 2.67], [-2.518, -5.036, 3.561], [-2.518, -2.518, 3.561], [-5.036, -10.071, 3.561], [-5.036, -5.036, 3.561], [-5.036, -2.518, 3.561], [-2.518, -10.071, 3.561], [-2.518, -7.553, 3.561], [-5.036, -7.553, 3.561], [-2.519, -3.776, 4.404], [-2.517, -8.812, 4.404], [-5.034, -8.813, 4.404], [-5.036, -3.777, 4.404], [-5.033, -6.293, 4.504], [-2.517, -6.295, 4.505], [-5.038, -1.258, 4.504], [-2.518, -1.259, 4.504], [-1.259, -3.778, 5.25], [-3.776, -8.811, 5.252], [-3.777, -3.787, 5.252], [-6.294, -8.81, 5.252], [-3.776, -6.296, 5.434], [-3.778, -1.26, 5.432], [-6.292, -6.295, 5.434], [-1.26, -1.262, 5.434], [-3.773, -4.95, 6.245], [-1.26, -2.611, 6.241], [-3.778, -9.981, 6.239], [-3.776, -7.644, 6.242], [-6.296, -9.981, 6.239], [-3.78, -2.612, 6.236], [-6.293, -7.643, 6.243], [-1.258, -4.947, 6.243], [-2.522, -2.969, 7.046], [-2.516, -4.593, 7.06], [-5.036, -9.626, 7.05], [-5.033, -4.598, 7.058], [-2.517, -8.001, 7.053], [-5.037, -2.975, 7.05], [-5.033, -8.003, 7.054], [-2.518, -9.624, 7.051], [-2.523, -2.552, 8.055], [-5.037, -10.044, 8.059], [-2.512, -5.017, 8.066], [-5.045, -5.016, 8.068], [-5.031, -2.552, 8.058], [-5.027, -7.582, 8.063], [-2.509, -7.581, 8.061], [-2.511, -10.047, 8.058], [-5.838, -4.016, 10.923], [-0.802, -1.139, 10.921], [-3.32, -8.332, 10.924], [-4.164, -4.016, 10.923], [-6.682, -8.332, 10.924], [-4.164, -1.139, 10.921], [-4.164, -6.894, 10.922], [-3.32, -5.455, 10.923], [-5.838, -6.893, 10.922], [-5.838, -9.771, 10.924], [-4.164, -9.771, 10.924], [-1.647, -5.455, 10.923], [-3.32, -2.577, 10.924], [-1.646, -2.578, 10.924], [-2.483, -1.139, 12.447], [-2.483, -6.894, 12.447], [-2.483, -4.016, 12.447], [-5.001, -8.332, 12.447], [-5.001, -5.455, 12.448], [-2.483, -9.771, 12.448], [-5.001, -2.577, 12.448], [-5.839, -4.016, 13.967], [-0.804, -1.138, 13.967], [-3.321, -8.332, 13.967], [-5.839, -6.893, 13.967], [-3.321, -5.455, 13.967], [-5.839, -9.771, 13.967], [-3.321, -2.577, 13.967], [-4.163, -4.016, 13.967], [-6.681, -8.332, 13.967], [-4.163, -1.139, 13.967], [-4.163, -6.894, 13.967], [-1.645, -5.455, 13.967], [-4.163, -9.771, 13.967], [-1.645, -2.577, 13.967], [-5.001, -5.454, 15.534], [-2.483, -4.016, 15.534], [-5.001, -2.577, 15.534], [-5.001, -8.332, 15.534], [-2.483, -6.893, 15.534], [-2.483, -1.138, 15.533], [-2.483, -9.77, 15.534], [-4.162, -4.016, 17.074], [-1.645, -2.577, 17.074], [-4.162, -1.139, 17.074], [-4.162, -6.893, 17.074], [-1.645, -5.455, 17.074], [-4.162, -9.771, 17.074], [-6.68, -8.332, 17.074], [-5.839, -4.016, 17.074], [-3.321, -2.577, 17.074], [-0.804, -1.138, 17.074], [-5.839, -6.893, 17.074], [-3.321, -5.454, 17.074], [-5.839, -9.77, 17.074], [-3.321, -8.332, 17.074], [-5.001, -5.454, 18.613], [-2.483, -4.016, 18.613], [-5.001, -2.577, 18.613], [-5.001, -8.332, 18.613], [-2.483, -6.893, 18.613], [-2.483, -1.138, 18.613], [-2.483, -9.77, 18.613]]}}], "notes_on_the_results": {"notes": ["at hole barriers under 0.59 eV the Fermi level is inside r²SCAN's own valence band, whose holes may hold the barrier up", "the search could add or remove atoms at the chemical potentials given, as if from a reservoir, and the interface energy includes what that gained; had the two crystals been their only source, with pure elements left over, the same cells would give 3.84 J/m², or less if those elements reacted in turn", "the learned potential has no spin; in r²SCAN the moments were started parallel, and some may have turned over; no other start was tried, though another order may lie lower, and the real crystal may be antiferromagnetic or nonmagnetic"]}, "run_times": ["structure search with the learned potential PET-MAD, 2 runs (202 to 258 atoms): 1,242 to 1,519 s each on 16 vCPUs (AMD EPYC, Intel Xeon).", "r²SCAN relaxation in our DFT code (258 atoms): 3,163 s on 16 vCPUs (AMD EPYC).", "r²SCAN single point in our DFT code (258 atoms): 14,826 s on 16 vCPUs (Intel Xeon).", "r²SCAN relaxation in our DFT code, with no result: 5,595 s on 16 vCPUs (AMD EPYC).", "r²SCAN relaxation of the bulk contact, strained and unstrained, in our DFT code (3 atoms): 76 s on 4 vCPUs (Intel Xeon)."]}